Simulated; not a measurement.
{"formula": "Ba2Co(AsO4)2", "space_group": "P-1", "property": "effective masses", "method": {"name": "r²SCAN+U without spin–orbit coupling or phonons, as the bare bands' conductivity masses, averaged over each edge's carriers at 300 K", "program": "The DFT code and BoltzTraP2 26.3.1"}, "notes": ["A carrier's mass is the harmonic mean over directions.", "The distance to the next band is the least at one k-point, among the states within 0.1 eV of the edge.", "The moments are held in their order, which a real crystal may have lost at 300 K. Another order, even of nearly the same energy, can halve or double a heavy mass.", "Values are capped at 50 mₑ. A heavier mass is only rough, and the interpolation's noise can make it far too light.", "These masses can depend strongly on the U, and with the same U two codes differed by a quarter in one of our tests. Real carriers in such a crystal may hop as small polarons, which are left out.", "The remaining notes are on the crystal's structure and ground state.", "In our tests on oxides, the gap in r²SCAN with a U missed measured ones by 0.5 eV on average, and was about as often too wide as too narrow.", "r²SCAN+U can choose the wrong magnetic order, or give one to a crystal that really has none."], "caution": "Some of these results are doubtful; see the notes after them.", "structure": {"cell": {"a": 4.861, "b": 5.601, "c": 7.959, "alpha": 92.07, "beta": 85.92, "gamma": 82.98}, "sites": [["Ba", "2i", 0.2026, 0.3933, 0.7264], ["Co", "1a", 0, 0, 0], ["As", "2i", 0.3593, 0.1503, 0.2229], ["O", "2i", 0.2038, 0.2891, 0.0597], ["O", "2i", 0.2548, 0.8726, 0.2163], ["O", "2i", 0.2625, 0.3307, 0.3955], ["O", "2i", 0.2888, 0.8769, 0.8018]], "relaxed_in": "r²SCAN+U (U = 2.3 eV on Co)", "starting_structure": "a calculated one from the Open Quantum Materials Database"}, "values": {"electron_mass_mₑ": "over 50", "electron_masses_by_direction_mₑ": {"at 13° from [110]": "over 50", "at 4° from [1−11]": "over 50", "at 12° from [1−1−1]": "over 50"}, "electron_density_of_states_mass_mₑ": 13, "effective_density_of_conduction_states_at_300_K_per_cm3": 1.1e+21, "distance_to_the_next_conduction_band_of_its_spin_eV": 0.21, "hole_mass_mₑ": 14, "hole_masses_by_direction_mₑ": {"at 2° from a": 5.9, "at 9° from [011]": 27, "at 21° from [01−1]": "over 50"}, "hole_density_of_states_mass_mₑ": 14, "effective_density_of_valence_states_at_300_K_per_cm3": 1.3e+21, "distance_to_the_next_valence_band_of_its_spin_eV": 0.0}, "ground_state": {"method": "r²SCAN+U", "program": "dft", "energy_above_hull_meV_per_atom": 37, "magnetic_order": "antiferromagnetic"}, "notes_on_the_results": {"notes": ["Electrons: 73 mₑ at 13° from [110], 110 at 4° from [1−11] and 130 at 12° from [1−1−1], with a harmonic mean of 98. Their density-of-states mass, with all bands and valleys, is 12.5 mₑ. At the edge's own wavevector, the next band of its spin lies 0.21 eV higher. Among the states within 0.1 eV of the edge, that vertical distance is no smaller.", "Holes: 5.87 mₑ at 2° from a, 26.6 at 9° from [011] and 180 at 21° from [01−1], with a harmonic mean of 14.1. Their density-of-states mass, with all bands and valleys, is 13.6 mₑ. At the edge's own wavevector, the next band of its spin lies 0.15 eV lower. Among the states within 0.1 eV of the edge, that vertical distance falls to zero.", "The magnetic cell is twice as large as the crystal's primitive cell. That folds the bands, so the next band can be the same one, brought from another wavevector.", "The remaining notes are on the crystal's structure and ground state.", "The crystal's relaxation moved far from the starting structure."], "on_the_method": {"known_error": "We have no test on magnets or on bands as narrow as its electrons' and holes', whose masses depend strongly on the functional and the U, and whose real carriers often hop as small polarons."}}, "run_times": {"this_property": ["r²SCAN+U single point with band energies, 4 runs (26 atoms, 96 k-points, spin-polarised): from 67 s (bands at 74 k-points) to 2.6 min (bands at 320 k-points) on 16 vCPUs (AMD EPYC), summing to 8.0 min.", "BoltzTraP2, band interpolation and Boltzmann transport (26 atoms, 12 bands, 337 irreducible k-points): 4 s on 4 vCPUs (Intel Xeon).", "Together these used 2.1 vCPU-hours."]}}